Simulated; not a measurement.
{"formula": "CH3CsN2O", "space_group": "P2_12_12_1", "property": "vacancy", "of": {"defect": "O vacancy", "charge": 0}, "method": {"name": "r²SCAN+rVV10 supercell, relaxed in a fixed cell", "program": "dft", "known_error": "In 25 pure metals the vacancy's energy was 0.3 eV from the measured one on average and up to 1.1 eV off, and O's in twelve oxides 0.8 eV and up to 1.9; no alloy or metallic compound was checked, and of magnetic compounds only two oxides, whose O vacancies were 0.3 and 0.9 eV too high."}, "notes": ["It is in a supercell of 128 atoms that repeats every 12.7 Å.", "In the compound the chemical potential of O is at most its element's, and wherever it is lower, the vacancy costs less by as much.", "Only the neutral defect was calculated, though in a crystal with a gap a charged one may cost less.", "The remaining notes are on the crystal's structure and ground state.", "The gap in r²SCAN+rVV10 is typically 20 to 30% too narrow, by our tests."], "values": {"formation_energy_with_its_atom_put_in_its_element_eV": 4.55, "the_same_with_no_atom_moved_eV": 4.72, "element_as": "O₂ molecules", "change_of_net_moment_muB": 0.0}, "structure": {"cell": {"a": 6.37, "b": 7.179, "c": 8.81}, "sites": [["Cs", "4a", 0.1526, 0.0761, 0.1279], ["C", "4a", 0.1911, 0.5842, 0.0489], ["O", "4a", 0.0406, 0.4682, 0.0627], ["N", "4a", 0.1762, 0.393, 0.6719], ["N", "4a", 0.2179, 0.6859, 0.9238], ["H", "4a", 0.0402, 0.3198, 0.6544], ["H", "4a", 0.1555, 0.229, 0.439], ["H", "4a", 0.181, 0.4929, 0.7549]], "relaxed_in": "r²SCAN+rVV10", "starting_structure": "a calculated one from the Materials Project"}, "ground_state": {"method": "r²SCAN+rVV10", "program": "dft", "energy_above_hull_meV_per_atom": 4, "magnetic_order": "none"}, "notes_on_the_results": {"notes": ["Relaxing moves the nearest atom, C, by 0.27 Å inwards.", "The crystal's gap in r²SCAN+rVV10 is 4.85 eV, and the vacancy leaves 2.0 electrons in it, about 1.1 eV above the valence band.", "A learned potential (PET-OMat) gave DFT its first guess, and found no other low minimum by pushing the atoms around this vacancy."]}, "run_times": {"this_property": ["The learned potential PET-OMat, relaxations of a supercell with a vacancy (127 atoms, 1 defect position): 2.8 min on 16 vCPUs (Intel Xeon).", "r²SCAN+rVV10 relaxation in a fixed cell, 2 runs (4 k-points, 7 steps): 44 s (127 atoms) and 46 s (128 atoms) on 16 vCPUs (Intel Xeon).", "r²SCAN+rVV10 single point, 5 runs: from 9 s (32 atoms, 64 k-points) to 79 s (127 atoms, 16 k-points) on 16 vCPUs, summing to 3.1 min.", "r²SCAN+rVV10 single point (32 atoms, 16 k-points): 17 s on 4 vCPUs (Intel Xeon).", "Together these used 2.0 vCPU-hours.", "Its runs, timed or not, include those on the perfect crystal, but not any shared ones behind its element's energy."]}}